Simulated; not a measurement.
{"formula": "CaPdSn", "space_group": "P-62m", "property": "electric field gradients and quadrupole couplings", "method": {"name": "r²SCAN", "program": "our DFT code", "known_error": "In our tests on 74 crystals, 83 quadrupole couplings of various elements lay typically 10% from the measured ones, and within 25% four times in five, though small ones can be far off."}, "notes": ["The gradients are for atoms at rest. Vzz is the tensor's principal value of largest size. A coupling is the size of eQVzz/h, for the isotope's tabulated quadrupole moment Q (Stone, IAEA, INDC(NDS)-0833, 2021). A site's number counts its element's sites in the structure's order.", "Spin–orbit coupling is left out, which can move the gradients at and beside Sn. In our tests it moved some heavy elements' by next to nothing, and Bi's in Bi₂Se₃ by over half."], "caution": "Some of these results are doubtful; see the notes after them.", "structure": {"cell": {"a": 7.415, "c": 4.22}, "sites": [["Ca", "3f", 0.409, 0, 0], ["Pd", "1a", 0, 0, 0], ["Pd", "2d", "1/3", "2/3", 0.5], ["Sn", "3g", 0.7473, 0, 0.5]], "relaxed_in": "r²SCAN", "starting_structure": "a calculated one from the Open Quantum Materials Database"}, "values": {"sites": {"Ca": {"Vzz_1e21_V_per_m2": -1.05, "asymmetry": 0.52, "Vzz_axis": "along c", "isotope": "43Ca", "quadrupole_coupling_size_MHz": 1.03, "highest_NQR_line_MHz": 0.215}, "Pd1": {"Vzz_1e21_V_per_m2": -2.57, "asymmetry": 0.0, "isotope": "105Pd", "quadrupole_coupling_size_MHz": 41.0, "highest_NQR_line_MHz": 12.3}, "Pd2": {"Vzz_1e21_V_per_m2": 15.9, "asymmetry": 0.0, "isotope": "105Pd", "quadrupole_coupling_size_MHz": 253, "highest_NQR_line_MHz": 76.0}, "Sn": {"Vzz_1e21_V_per_m2": 8.89, "asymmetry": 0.23}}}, "ground_state": {"method": "r²SCAN", "program": "our DFT code", "energy_above_hull_meV_per_atom": 38, "magnetic_order": "none"}, "notes_on_the_results": {"notes": ["The gradient at Pd1 and Pd2 is what is left of large parts that cancel. In our repeats of gradients over 0.3 × 10²¹ V/m² that passed our other checks, our DFT code's and VASP's sizes differed by over a quarter at 3 of 36 sites of Pd and 12 of 55 of Pt.", "At Pd1, Pd2 and Sn, a coarser mesh of k-points may change the gradient by up to a quarter, or by 0.04 × 10²¹ V/m² where it is small.", "The remaining notes are on the crystal's structure and ground state.", "The crystal lies 38 meV per atom above another structure of this formula, one from the Materials Project in space group Pnma."]}, "run_times": {"this_property": ["Our DFT code, r²SCAN single point with electric field gradients (9 atoms, 2,299 k-points): 18 s on 16 vCPUs (AMD EPYC).", "Our DFT code, r²SCAN single point with electric field gradients (9 atoms, 1,215 k-points): 48 s on 4 vCPUs (Intel Xeon).", "Together these used 8.0 vCPU-minutes."]}}